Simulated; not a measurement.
{"formula": "SbP2O7", "space_group": "P2_1/c", "property": "elastic stiffness", "method": {"name": "r²SCAN, from the stresses under strains of about 1% with the atoms relaxed, at 0 K", "program": "dft", "known_error": "In our tests of r²SCAN on semiconductors and insulators without moments, the bulk modulus was typically 6% from the measured one (167 crystals), and the shear modulus 4%, mostly too high (57)."}, "notes": ["The constants are the independent ones, in Voigt's notation, with x along a and y in the plane of a and b.", "The first three moduli are a polycrystal's, as Hill's means of Reuss's and Voigt's bounds, and they give the sound speeds and the Debye temperature. The hydrostatic bulk modulus is a single crystal's, in the limit of zero pressure. The minimum conductivity is Cahill's estimate of what vibrations alone would carry in the same solid fully disordered, at high temperature, and isn't the crystal's.", "An elastically stable crystal can still have unstable vibrations.", "The values leave out spin–orbit coupling.", "The remaining notes are on the crystal's structure and ground state.", "The gap in r²SCAN is typically 20 to 30% too narrow, by our tests."], "caution": "The crystal's structure or ground state is in some doubt; see the notes after the results.", "values": {"bulk_modulus_GPa": 48.8, "shear_modulus_GPa": 35.8, "young_modulus_GPa": 86.3, "poisson_ratio": 0.2, "elastically_stable": true, "elastic_constants_GPa": {"C11": 121, "C12": 26.2, "C13": 18.6, "C22": 82.2, "C23": 10.1, "C33": 137, "C44": 25.7, "C55": 35.6, "C66": 31.9, "C15": 15.3, "C25": 2.5, "C35": -6.2, "C46": -1.1}, "density_g_per_cm3": 3.69, "hydrostatic_bulk_modulus_GPa": 47.6, "bulk_modulus_bounds_GPa": [47.6, 50.0], "shear_modulus_bounds_GPa": [34.0, 37.6], "universal_anisotropy_index": 0.59, "bulk_over_shear_modulus": 1.36, "young_moduli_along_x_y_z_GPa": [104, 76.2, 131], "linear_compressibilities_along_x_y_z_per_TPa": [5.53, 9.76, 5.74], "longitudinal_sound_speed_km_per_s": 5.12, "transverse_sound_speed_km_per_s": 3.12, "mean_sound_speed_km_per_s": 3.44, "debye_temperature_K": 432, "minimum_lattice_thermal_conductivity_W_per_m_K": 1.1}, "structure": {"cell": {"a": 8.114, "b": 15.854, "c": 8.277, "beta": 90.04}, "sites": [["Sb", "4e", 0.1302, 0.1288, 0.4875], ["Sb", "4e", 0.3481, 0.6322, 0.5379], ["P", "4e", 0.0428, 0.1702, 0.8859], ["P", "4e", 0.2471, 0.5898, 0.1524], ["P", "4e", 0.2826, 0.0732, 0.0675], ["P", "4e", 0.4649, 0.6704, 0.9145], ["O", "4e", 0.0168, 0.1609, 0.7063], ["O", "4e", 0.1224, 0.6726, 0.522], ["O", "4e", 0.1275, 0.6601, 0.1179], ["O", "4e", 0.1277, 0.0864, 0.9509], ["O", "4e", 0.1505, 0.2428, 0.939], ["O", "4e", 0.1795, 0.5032, 0.1421], ["O", "4e", 0.2662, 0.5215, 0.6111], ["O", "4e", 0.2801, 0.1289, 0.21], ["O", "4e", 0.3465, 0.6051, 0.3114], ["O", "4e", 0.3566, 0.1553, 0.6193], ["O", "4e", 0.3547, 0.6671, 0.7637], ["O", "4e", 0.4003, 0.5972, 0.0263], ["O", "4e", 0.4295, 0.085, 0.9494], ["O", "4e", 0.4366, 0.7454, 0.4996]], "relaxed_in": "r²SCAN", "starting_structure": "a measured one from the Crystallography Open Database"}, "ground_state": {"method": "r²SCAN", "program": "dft", "energy_above_hull_meV_per_atom": 0, "magnetic_order": "none"}, "notes_on_the_results": {"notes": ["The remaining notes are on the crystal's structure and ground state.", "The crystal's relaxation moved far from the starting structure."]}, "run_times": {"this_property": ["r²SCAN relaxation in a fixed cell for the elastic constants, 9 runs (80 atoms, 16 k-points): from 63 s (7 steps) to 2.6 min (11 steps) on 16 vCPUs (AMD EPYC), summing to 16 min."]}}